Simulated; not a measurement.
{"formula": "CuAsO4", "space_group": "I4_1md", "property": "magnetic ordering temperature, exchange couplings and magnons", "method": {"name": "r²SCAN fit to collinear orders' energies, with a classical Monte Carlo", "program": "The DFT code and UppASD 6.0.2", "known_error": "Our tests had too few crystals with such spins to give its error."}, "notes": ["These values belong to the calculated collinear order, which may well not be the real one, and another order would have others.", "The couplings are from the energies of collinear orders, with the relaxed crystal held. 13 runs were made, in cells of up to 24 atoms. The k-meshes have 96 to 192 points. The order's distortion, which is averaged out of the structure, is left out of these runs too. It lowers the calculated order, so the model can understate that order's stability and its ordering temperature.", "This fit gave KCuF₃ five times its measured temperature, so with spins on Cu its temperatures may be far too high.", "The Curie–Weiss temperature is much rougher than an ordering temperature, and can have the wrong sign where couplings compete.", "A coupling's neighbours are the number of such pairs that an atom of its first site has, on average.", "With the same couplings, quantum spins S would have mean-field and Curie–Weiss temperatures (S + 1)/S times as large as these classical ones.", "The remaining notes are on the crystal's structure and ground state.", "r²SCAN can choose the wrong magnetic order, or give one to a crystal that really has none."], "caution": "Some of these results are doubtful; see the notes after them.", "structure": {"cell": {"a": 6.245, "c": 5.788}, "sites": [["Cu", "4a", 0, 0, 0], ["As", "4a", 0, 0, 0.4857], ["O", "8b", 0, 0.1913, 0.2561], ["O", "8b", 0, 0.1908, 0.7276]], "relaxed_in": "r²SCAN", "starting_structure": "a calculated one from the Alexandria database"}, "values": {"neel_temperature_K": null, "mean_field_temperature_K": null, "curie_weiss_temperature_K": -1020, "model_keeps_the_order": null, "magnon_bandwidth_meV": null, "mean_spins_with_what_they_induce_μB": {"Cu": 2.0}, "chief_couplings": [{"pair": "Cu–Cu", "distance_Å": 3.44, "neighbours": 4, "spins": "75% opposed", "J_meV": -46.1}, {"pair": "Cu–Cu", "distance_Å": 5.79, "neighbours": 2, "spins": "opposed", "J_meV": -9.2}, {"pair": "Cu–Cu", "distance_Å": 6.24, "neighbours": 2, "spins": "half opposed", "J_meV": -30.3}]}, "ground_state": {"method": "r²SCAN", "program": "dft", "energy_above_hull_meV_per_atom": 72, "magnetic_order": "antiferromagnetic"}, "notes_on_the_results": {"notes": ["They are fitted to E = −Σ J e·e over pairs of unit vectors, so a positive J favours parallel spins. There are 6 couplings, out to 6.2 Å, which take in those of longer bonds. Of the couplings, 3 are too small to tell from none, and taken as none. The fit misses the energies by 5.7 meV per spin, where those energies span 190 meV per spin. So large a misfit could hide weak couplings that matter, so the results are rough.", "All of one atom's couplings add up to: Cu +111 meV. In such a sum each counts as positive where it favours this order. In the model, parallel spins lie 187 meV per spin above this order, with the structure held.", "Cooled in UppASD, the model ends in a spiral or canted state, 9.0 meV per spin below this order. That gain is 14.0% of the cooled state's energy. In that state the Cu–Cu pairs at 3.44 Å that are opposed in this order have a mean cosine of −0.28, and the Cu–Cu pairs at 3.44 Å that are parallel in this order have a mean cosine of −0.84. The gain is under twice what the fit misses its own energies by, so it doesn't show which state is really lower.", "In a classical Monte Carlo (UppASD) the cooled state orders at 128 K, against 499 K in mean field. Since that state isn't the collinear order that was calculated, neither of its temperatures is given as a value.", "The remaining notes are on the crystal's structure and ground state.", "Another structure of this formula, one built by analogy with a form of AuAsO₄, in space group C2/c, lies 15 meV per atom below the crystal.", "In its magnetic order, a distortion shifts atoms by up to 0.02 Å, which is averaged out in the structure that is given.", "Without a U, the gap in r²SCAN of a compound with moments on an open d shell can be several times too narrow."]}, "run_times": {"this_property": ["r²SCAN single point, 10 runs (24 atoms, spin-polarised): from 7 s (5×5×5 k-mesh) to 46 s (96 k-points) on 16 vCPUs, summing to 3.5 min.", "r²SCAN single point, 3 runs (spin-polarised): from 13 s (12 atoms, 192 k-points) to 22 s (24 atoms, 5×5×5 k-mesh) on 4 vCPUs (AMD EPYC), summing to 51 s.", "UppASD, classical Heisenberg Monte Carlo temperature scan with the model's ground state (4 spins and 16 couplings per cell, supercells of some thousands of spins): 37 s on 16 vCPUs (AMD EPYC).", "Together these used 69 vCPU-minutes."]}}